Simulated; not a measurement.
{"formula": "ScRhZn", "space_group": "P-62m", "property": "optical response and colour of a metal", "method": {"name": "r²SCAN", "program": "dft", "known_error": "In our tests on 21 metals, its reflectance near 633 nm missed the measured one by 4 percentage points in the median, but by 19 to 28 in copper, TiN and AuAl₂, and in an earlier test by 38 in VN."}, "notes": ["The spectrum is that of independent particles, without local fields or spin–orbit coupling. The free electrons' damping isn't calculated, but taken as 0.1 eV. The transitions between bands are smeared by 0.1 eV, and their lifetimes, which would smooth peaks and dips, are left out.", "A reflectance is a flat surface's at normal incidence, and the colour is that of its mirror reflection in daylight. They and ε are means over polarisations. The film is free-standing and has that mean ε, and the sunlight is AM1.5G. The sphere is far smaller than the wavelength, and a value for a range is a mean over photon energy. The dip is the lowest clear local minimum from 390 to 750 nm, and its place is only rough.", "The lowest plasmon is taken as the first energy at which ε₁ rises through zero with an ε₂ under 2, or under 5 if that zero is sharp. The strongest peak of energy loss can lie far higher. Over 8 eV ε₁ often grazes zero, so the plasmon can be many eV wide, and another zero could have counted. Its energy hasn't been tested against measurement."], "caution": "The crystal's structure or ground state is in some doubt; see the notes after the results.", "values": {"unscreened_plasma_energy_of_free_electrons_eV": 3.05, "least_unscreened_plasma_energy_over_polarisations_eV": 2.94, "polarisation_of_plasmon_and_onset": "along c", "lowest_plasmon_eV": 12.15, "interband_onset_eV": null, "reflectance_percent": {"450 nm": 53, "550 nm": 46, "633 nm": 46, "650 nm": 49}, "permittivity_at_633_nm": {"ε1": 0.15, "ε2": 12}, "dip_in_reflectance": {"wavelength_nm": 580, "reflectance_percent": 44}, "interband_ε2": {"0.5 eV": 84, "0.75 eV": 61, "1 eV": 33, "1.25 eV": 34, "1.5 eV": 26, "2 eV": 13, "3 eV": 17, "5 eV": 10}, "colour_CIELAB": {"L*": 74, "a*": 0, "b*": -7, "C*": 7}, "sunlight_absorbed_by_an_opaque_piece_percent": 41, "daylight_through_a_10_nm_film_percent": 28, "width_of_hyperbolic_range_eV": 0.0, "absorption_of_a_small_sphere_in_water_um2_per_um3": {"400 to 700 nm": 15, "700 to 1350 nm": 5.3}, "mean_interband_ε2_from_800_to_2500_nm": 45}, "structure": {"cell": {"a": 7.29, "c": 3.18}, "sites": [["Sc", "3f", 0.3843, 0, 0], ["Rh", "1a", 0, 0, 0], ["Rh", "2d", "1/3", "2/3", 0.5], ["Zn", "3g", 0.7186, 0, 0.5]], "relaxed_in": "r²SCAN", "starting_structure": "a calculated one from the Alexandria database"}, "ground_state": {"method": "r²SCAN", "program": "dft", "energy_above_hull_meV_per_atom": 87, "magnetic_order": "none"}, "notes_on_the_results": {"notes": ["The free electrons' plasma energy is 3.05 eV (2.9 across c and 3.3 along c). The plasmon is given for light polarised along c, where the crystal conducts best. That polarisation's ε₁ first rises through zero at 1.88 eV, but with an ε₂ of 13 that is too damped to count as a plasmon. The lowest zero that is sharp, or has little loss, is the plasmon at 12.15 eV.", "Up to 8 eV, the mean ε₂ of the transitions between bands has a local peak of 19 at 2.6 eV. For light polarised along c, the ε₂ of the transitions between bands is already over 1 at 0.3 eV, the lowest energy that is looked at, so no onset is given. A clear window, in which it stays under 1 just above the plasmon, is looked for only where the plasmon lies under 5 eV.", "At 633 nm, by axis, ε is −1.1 + 12i across c and 2.6 + 13i along c. Depending on the polarisation, it reflects 47% across c and 44% along c, a contrast of 3 points.", "Between 0.5 and 5 eV, a small sphere of it in water absorbs with its most prominent peak at 1.92 eV, where its cross-section for each volume is 16 μm² per μm³ and ε is −2.5 + 12i for the polarisation that absorbs most. By 5 eV that cross-section has risen further, to 54. The sphere's plasmon needs ε₁ near −3.5 and a small ε₂.", "From 2.99 eV to 3.45 eV, ε₁ is negative for one polarisation and positive for another, and that is the widest of several such stretches. But to count as hyperbolic it has to be larger in size than ε₂ in both, and no such range is 0.05 eV wide. Within that stretch it comes nearest at 3.32 eV, where ε is −6.5 + 12i across c and 1.9 + 14i along c.", "The remaining notes are on the crystal's structure and ground state.", "Another structure of this formula, one built by analogy with a form of LuRhZn, in space group Pnma, lies 15 meV per atom below the crystal."]}, "run_times": {"this_property": ["r²SCAN single point with independent-particle optics (9 atoms, 504 k-points, 136 bands, k·p interpolation between the k-points): 2.3 min on 4 vCPUs (Intel Xeon)."]}}